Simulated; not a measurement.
{"formula": "Ca2MgTeO6", "space_group": "P2_1/c", "property": "effective masses", "method": {"name": "r²SCAN without spin–orbit coupling or phonons, as the bare bands' conductivity masses, averaged over each edge's carriers at 300 K", "program": "The DFT code and BoltzTraP2 26.3.1", "known_error": "We have no test on bands as narrow as its holes', whose masses depend strongly on the functional, and whose real carriers often hop as small polarons, while in our tests the electrons' masses of 12 semiconductors were 8% off HSE06's."}, "notes": ["A carrier's mass is the harmonic mean over directions.", "The distance to the next band is the least at one k-point, among the states within 0.1 eV of the edge.", "Coordinates of k are in the reciprocal axes of the conventional cell.", "The remaining notes are on the crystal's structure and ground state.", "The gap in r²SCAN is typically 20 to 30% too narrow, by our tests."], "values": {"electron_mass_mₑ": 0.6, "electron_masses_by_direction_mₑ": {"along b": 0.54, "at 17° from the normal to the ab plane": 0.62, "at 17° from a": 0.65}, "electron_density_of_states_mass_mₑ": 0.59, "effective_density_of_conduction_states_at_300_K_per_cm3": 1.1e+19, "conduction_bottom_at": "Γ", "distance_to_the_next_conduction_band_eV": 1.06, "hole_mass_mₑ": 5.5, "hole_masses_by_direction_mₑ": {"at 11° from a": 4.3, "at 11° from the normal to the ab plane": 6.4, "along b": 6.5}, "hole_density_of_states_mass_mₑ": 9.0, "effective_density_of_valence_states_at_300_K_per_cm3": 6.7e+20, "valence_top_at": "zone-boundary point k = (0.5, 0, 0)", "distance_to_the_next_valence_band_eV": 0.0}, "structure": {"cell": {"a": 5.431, "b": 5.558, "c": 9.436, "beta": 124.98}, "sites": [["Ca", "4e", 0.2371, 0.0487, 0.7487], ["Mg", "2a", 0, 0, 0], ["Te", "2d", 0.5, 0, 0.5], ["O", "4e", 0.171, 0.1962, 0.4562], ["O", "4e", 0.259, 0.7169, 0.4514], ["O", "4e", 0.3485, 0.0285, 0.26]], "relaxed_in": "r²SCAN", "starting_structure": "a calculated one from the Alexandria database"}, "ground_state": {"method": "r²SCAN", "program": "dft", "energy_above_hull_meV_per_atom": 0, "magnetic_order": "none"}, "run_times": {"this_property": ["r²SCAN single point with band energies, 5 runs (20 atoms, 36 k-points): from 11 s (bands at 74 k-points) to 21 s (bands at 320 k-points) on 16 vCPUs (AMD EPYC), summing to 91 s.", "BoltzTraP2, band interpolation and Boltzmann transport (20 atoms, 7 bands, 594 irreducible k-points): 7 s on 4 vCPUs (Intel Xeon).", "Together these used 25 vCPU-minutes."]}}